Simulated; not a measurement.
{"formula": "KCoAsO4", "space_group": "R-3", "property": "band gap and magnetic moments under pressure", "method": {"name": "r²SCAN+U (U = 2.3 eV on Co), from cells of slightly less and more volume with the shape and atoms relaxed, at 0 K", "program": "dft", "known_error": "In our tests of r²SCAN on nine mostly stiff crystals without moments, the gap's dE/d ln V was on average 1.0 eV from the measured one and its dE/dP 7 meV per GPa, though a soft crystal's error per GPa can be many times that, and those tests say nothing of a magnet's slopes."}, "notes": ["The remaining notes are on the crystal's structure and ground state.", "In our tests on oxides, the gap in r²SCAN with a U missed measured ones by 0.5 eV on average, and was about as often too wide as too narrow.", "r²SCAN+U can choose the wrong magnetic order, or give one to a crystal that really has none."], "structure": {"cell": {"a": 5.047, "c": 28.677}, "sites": [["K", "6c", 0, 0, 0.2112], ["Co", "6c", 0, 0, 0.3356], ["As", "6c", 0, 0, 0.0611], ["O", "6c", 0, 0, 0.1194], ["O", "18f", 0.0079, 0.3488, 0.6245]], "relaxed_in": "r²SCAN+U (U = 2.3 eV on Co)", "starting_structure": "a calculated one from the Open Quantum Materials Database"}, "values": {"gap_slope_with_pressure_meV_per_GPa": 20.5, "gap_slope_with_log_volume_eV": -1.37, "least_direct_gap_slope_with_log_volume_eV": -1.38, "log_moment_slope_with_log_volume": 0.02, "hydrostatic_bulk_modulus_GPa": 66.8}, "ground_state": {"method": "r²SCAN+U", "program": "dft", "energy_above_hull_meV_per_atom": 0, "band_gap_eV": 3.01, "magnetic_order": "antiferromagnetic"}, "notes_on_the_results": {"notes": ["With 2% less and more volume (steps of 0.02 in ln V), and the shape and atoms relaxed, in the same magnetic order, the pressure changes by +1.42 and −1.25 GPa, which is a bulk modulus of 66.8 GPa. Each 1% of volume changes a by 0.30% and c by 0.40%.", "The r²SCAN+U gap changes by +29 meV when squeezed and by −26 meV when stretched, so dE/d ln V is −1.37 eV and dE/dP is 20.5 meV per GPa.", "The gap stays direct, so the least direct gap has nearly the same slope.", "The integral of the spin density's size, which is 0.42 μB per atom, changes by −0.04% when squeezed and by +0.03% when stretched, so d ln m/d ln V is 0.02."]}, "run_times": {"this_property": ["r²SCAN+U relaxation in a fixed cell, 11 runs (28 atoms, 90 k-points, spin-polarised): from 41 s (4 steps) to 3.4 min (5 steps) on 16 vCPUs, summing to 20 min.", "r²SCAN+U single point with band energies, 3 runs (28 atoms, 90 k-points, bands at 77 k-points, spin-polarised): 79 to 95 s each on 16 vCPUs (Intel Xeon), summing to 4.2 min.", "Together these used 6.6 vCPU-hours."]}}